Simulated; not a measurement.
{"formula": "CsCu2I3", "space_group": "Cmcm", "property": "relaxed structure and ground state", "method": {"name": "r²SCAN", "program": "VASP 6.6.1", "in_general": "The crystal is relaxed with density functional theory in VASP, a plane-wave PAW code, using r²SCAN, a meta-GGA functional, with spin. DFT starts from a learned potential's guess (PET-MAD or PET-OMat) where that lies near the starting structure, and from the starting structure too where the guess goes far. A few collinear magnetic orders are tried wherever a moment survives, and the relaxation keeps the starting symmetry unless such an order lowers it. All this is at 0 K, for perfectly ordered crystals, without zero-point energy, spin–orbit coupling, a Hubbard U or long-range dispersion forces. VASP gives the energies, forces and stresses, and our own optimiser moves the atoms and the cell, with the stress corrected for the finite cutoff.", "caveats": ["r²SCAN binds monovalent Cu in halides too weakly against divalent Cu and the metal, by 0.3 to 0.5 eV for each Cu atom in our tests against measurement. So it makes the real CuCl, CuBr and CuI unstable, and halides with less Cu too stable.", "Spin–orbit coupling, which is left out, may narrow this gap. In our tests on 207 iodides, pooled over methods from PBE and r²SCAN to hybrids and G₀W₀, it took 0.2 eV off the gap in the median, and up to 0.5."]}, "notes": ["r²SCAN binds monovalent Cu in halides too weakly against divalent Cu and the metal, by 0.3 to 0.5 eV for each Cu atom in our tests against measurement. So it makes the real CuCl, CuBr and CuI unstable, and halides with less Cu too stable."], "values": {"volume_Å3_per_atom": 35.72, "density_g_per_cm3": 4.96, "formation_energy_eV_per_atom": -0.742, "cohesive_energy_eV_per_atom": 2.78, "band_gap_eV": 2.35, "least_direct_gap_eV": 2.35, "magnetic_order": "none"}, "structure": {"cell": {"a": 10.148, "b": 13.39, "c": 6.309}, "sites": [["Cs", "4c", 0, 0.1643, 0.25], ["Cu", "8e", 0.372, 0, 0], ["I", "4c", 0, 0.6259, 0.25], ["I", "8g", 0.2246, 0.8881, 0.25]], "relaxed_in": "r²SCAN", "starting_structure": "a measured one from the Crystallography Open Database", "before_relaxation": {"space_group": "Cmcm", "cell": {"a": 10.548, "b": 13.172, "c": 6.097}, "sites": [["Cs", "4c", 0, 0.1722, 0.25], ["Cu", "8e", 0.351, 0, 0], ["I", "4c", 0, 0.6204, 0.25], ["I", "8g", 0.217, 0.881, 0.25]]}}, "measured": ["Measured at an unlisted temperature: a = 10.548 Å, b = 13.172 Å and c = 6.097 Å (Jiang et al., RSC Advances, 2023; COD 7246302). The relaxed volume is 1.2% larger. In the measured cell, the relaxed fractional coordinates put every atom within 0.23 Å of its measured place. One Cu atom's 3 nearest Cu in the measured crystal lie at a mean of 3.08 Å, and in the relaxed one the same atoms lie at a mean of 2.97 Å. Either the calculation or the measurement may be at fault, since published coordinates are often much less sure than the cell."], "notes_on_the_results": {"notes": ["Relaxed CsCu₂I₃: space group Cmcm, 12 atoms in the primitive cell, 35.72 Å³ per atom, 4.96 g/cm³", "Neighbours: Cs has 10 I at 3.95 to 4.34 Å [2 more I at 5.10 Å]. Cu has 3 Cu (1 at 2.60 and 2 at 3.15 Å) and 4 I (2 at 2.64 and 2 at 2.65 Å) [CuI₄ tetrahedron, angles 106 to 121°]. I1 has 4 Cu at 2.65 Å and 2 Cs at 4.22 Å. I2 has 2 Cu at 2.64 Å (73° apart) and 4 Cs (2 at 3.95, 1 at 4.10 and 1 at 4.34 Å).", "DFT ends in this structure both from the starting structure and from a learned potential's guess.", "Formation energy: −0.742 eV per atom, from bcc Cs (space group Im-3m), fcc Cu (space group Fm-3m) and solid I₂ (space group Cmce).", "Magnetism: no moments survive from a start with parallel spins.", "Band gap (r²SCAN): 2.35 eV, direct, at Γ. Spin–orbit coupling, which is left out, may narrow this gap. In our tests on 207 iodides, pooled over methods from PBE and r²SCAN to hybrids and G₀W₀, it took 0.2 eV off the gap in the median, and up to 0.5."]}, "run_times": {"this_calculation": ["VASP, r²SCAN single point, 2 runs (12 atoms, 16 k-points, spin-polarised, light settings): 3.3 to 3.9 min each on 4 vCPUs (Intel Xeon).", "The learned potential PET-OMat, finite-difference Hessian to precondition DFT's relaxation, 3 runs (12 atoms): 8 to 9 s each on 4 vCPUs (Intel Xeon), summing to 26 s.", "VASP, r²SCAN relaxation, 2 runs (12 atoms): 4.0 min (16 k-points, 4 steps) and 5.3 min (54 k-points, 3 steps) on 16 vCPUs (AMD EPYC).", "VASP, r²SCAN relaxation (12 atoms, 8 k-points, 9 steps): 13 min on 4 vCPUs (Intel Xeon).", "VASP, r²SCAN single point with band energies (12 atoms, 24 k-points, bands at 52 k-points): 4.0 min on 16 vCPUs (AMD EPYC).", "Together these used 4.9 vCPU-hours."]}}